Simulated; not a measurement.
{"formula": "Ca2TiTaN4", "space_group": "P2/m", "property": "Bader charges", "method": {"name": "r²SCAN, with Bader's analysis of the density", "program": "our DFT code", "known_error": "In our tests on over 100 crystals, our DFT code's and VASP's mean charges of an element differed by 0.01 e in the median, and by about 0.3 e at most, in perchlorates, where our DFT code's match a calculation with all the electrons."}, "notes": ["A Bader charge is not an oxidation state: in a salt it's usually smaller, and in an alloy it also counts how the atoms share the space.", "Our own script averages the atoms' charges, and gives any maximum of the density on a bond between two like atoms of a non-metal or metalloid to those atoms.", "Electrons between the atoms, as in an electride, count as an atom's unless the density has a maximum there.", "The values leave out spin–orbit coupling."], "values": {"mean_charges_e": {"Ca": 1.38, "Ti": 1.98, "Ta": 2.45, "N": -1.8}, "mean_basin_volumes_Å3": {"Ca": 11.1, "Ti": 8.0, "Ta": 10.3, "N": 13.4}}, "structure": {"cell": {"a": 5.443, "b": 3.149, "c": 5.793, "beta": 108.28}, "sites": [["Ca", "1a", 0, 0, 0], ["Ca", "1e", 0.5, 0.5, 0], ["Ti", "1f", 0, 0.5, 0.5], ["Ta", "1g", 0.5, 0, 0.5], ["N", "2m", 0.2379, 0, 0.7068], ["N", "2n", 0.2648, 0.5, 0.29]], "relaxed_in": "r²SCAN", "starting_structure": "a calculated one from the Alexandria database"}, "ground_state": {"method": "r²SCAN", "program": "our DFT code", "energy_above_hull_meV_per_atom": 37, "magnetic_order": "none"}, "run_times": {"this_property": ["Our DFT code, r²SCAN single point with Bader charges (8 atoms, 936 k-points): 9 s on 16 vCPUs (AMD EPYC)."]}}